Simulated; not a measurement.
{"material": "amorphous Hf₅₇Nb₂₃Ti₂₀ oxide", "nominal_atomic_percent": {"Hf": 18.3, "Nb": 7.38, "O": 67.9, "Ti": 6.42}, "how_its_cells_were_made": "The learned potential PET-MAD-S 1.6 cooled 6 melts of about 99 atoms (starting temperature 4300 to 4500 K) at 94 to 290 K/ps, with its pressure corrected to DFT's, to 45% of their starting temperature, and then to 300 K in a few ps. VASP, in r²SCAN+rVV10 without spin, then relaxed each glass's atoms and volume at 0 K. Springs kept the hot anions from pairing. So fast a quench leaves more disorder than a real glass has, and the composition may really crystallise or unmix.", "cell": "Number 4 of 6. One cell's values scatter about the glass's.", "atoms_in_the_cell": {"Hf": 18, "Nb": 8, "O": 68, "Ti": 6}, "structure": {"method": "A learned potential's quench, last relaxed in r²SCAN+rVV10 by our DFT code.", "cubic_cell_side_angstrom": 10.74, "positions_angstrom": {"Hf": [[4.38, 0.61, 10.19], [0.63, 3.73, 9.02], [5.5, 2.26, 7.77], [0.99, 8.15, 2.51], [6.54, 0.43, 2.53], [1.62, 9.94, 5.28], [0.16, 5.4, 1.12], [1.24, 6.85, 7.21], [8.32, 4.27, 6.47], [6.08, 3.44, 1.11], [9.16, 2.41, 1.38], [0.48, 4.56, 4.26], [1.9, 2.61, 1.35], [5.61, 6.91, 6.39], [3.84, 4.62, 9.85], [0.34, 1.95, 6.59], [3.05, 9.75, 7.78], [2.96, 4.19, 6.46]], "Nb": [[8.05, 1.13, 5.54], [9.03, 8.2, 5.32], [10.22, 0.04, 3.25], [8.94, 0.84, 9.07], [2.72, 7.78, 10.48], [6.79, 9.35, 8.16], [8.51, 5.56, 3.08], [3.56, 5.55, 2.55]], "O": [[9.19, 2.57, 5.21], [0.11, 3.34, 0.41], [1.73, 8.06, 8.87], [4.92, 7.99, 0.78], [5.11, 2.55, 10.04], [7.09, 4.51, 2.66], [7.53, 8.44, 6.38], [1.43, 3.07, 5.15], [1.89, 2.82, 7.6], [4.86, 8.98, 7.06], [6.37, 0.47, 4.55], [9.0, 6.03, 1.31], [1.48, 5.6, 5.65], [4.02, 6.73, 9.39], [2.64, 7.02, 3.18], [5.62, 2.38, 3.03], [7.59, 7.03, 10.36], [8.54, 9.71, 8.74], [7.41, 1.79, 8.81], [0.11, 8.75, 4.46], [1.42, 0.08, 7.13], [2.32, 3.37, 10.23], [4.51, 9.82, 3.3], [5.48, 8.12, 4.7], [10.18, 9.43, 2.03], [0.25, 1.52, 2.22], [4.46, 3.96, 8.01], [0.32, 0.69, 4.9], [10.24, 3.87, 7.23], [2.95, 5.93, 0.67], [6.91, 5.56, 5.87], [9.78, 4.01, 2.67], [5.72, 5.17, 10.6], [10.12, 7.38, 6.66], [4.02, 3.8, 1.4], [2.23, 8.36, 6.38], [3.44, 9.56, 9.73], [7.15, 1.75, 1.14], [5.98, 10.11, 9.62], [7.01, 2.66, 6.38], [2.64, 0.86, 0.56], [0.92, 7.26, 0.64], [6.88, 9.17, 2.33], [4.32, 2.55, 5.9], [3.55, 10.55, 5.57], [10.56, 1.84, 8.74], [8.23, 7.32, 3.88], [2.96, 1.64, 3.0], [1.71, 10.08, 3.24], [3.65, 4.35, 4.15], [1.98, 5.24, 8.32], [8.08, 3.82, 0.25], [5.22, 6.31, 2.7], [2.58, 8.98, 1.31], [6.49, 0.11, 6.86], [6.25, 7.48, 8.34], [8.57, 1.09, 3.04], [9.34, 0.86, 0.12], [9.36, 5.16, 4.88], [7.93, 4.86, 8.36], [0.06, 6.36, 3.03], [1.6, 4.38, 2.43], [8.79, 10.09, 4.75], [4.12, 0.82, 8.15], [9.21, 0.74, 6.95], [3.95, 5.99, 6.45], [4.94, 0.3, 1.31], [10.27, 5.39, 9.81]], "Ti": [[4.18, 2.6, 4.07], [5.22, 9.89, 5.38], [5.8, 7.02, 10.22], [5.42, 8.26, 2.67], [8.38, 5.39, 10.0], [3.18, 10.64, 2.15]]}}, "density": {"method": "The volume that VASP's r²SCAN+rVV10 gave after the learned potential's quench.", "known_error": "It was 4% from the measured density (root mean square) in 45 oxide glasses and dense films.", "g_per_cm3": 7.15}, "thermal_conductivity": {"method": "Calculated by the harmonic theory of Allen and Feldman, in r²SCAN+rVV10 without spin, by our plane-wave PAW DFT code. That relaxed the cell's atoms again at its volume, to 0.003 eV/Å, and found its force constants by perturbation theory, at 500 eV and Γ. They were interpolated to 4×4×4 wavevectors, with the long-ranged forces of the Born charges. A mode's diffusivity sums its couplings to the others by the heat flux, and we gave that sum's delta function a Gaussian's standard deviation of 1.2 meV, which is four spacings of the lower half of the modes. The modes have Bose–Einstein statistics, and the structure is frozen at every temperature. Anharmonicity, the long free paths of sound waves, any electrons' heat and a film's interfaces are left out.", "known_error": "It usually reads low, and it failed its check on films. For about 55 bulk oxide glasses at room temperature, it gave a median 0.8 of the measured value, and 0.65 to 1.1 for eight in ten. About a quarter of those were measured as diffusivities, which we multiplied by our own heat capacities. For 19 oxide and nitride films the median was 0.8 too, but that range was 0.5 to 1.6, and it predicted the changes between one laboratory's films no better than assuming none. In–Zn and In–Ga–Zn oxides read 0.45 to 0.75, and no oxide of Hf or Zr could be checked. Other temperatures are nearly unchecked, and the cold values can be much lower still, as Si₃N₄'s was at 100 K.", "at_300_k_w_per_m_k": 0.827, "along_x_y_and_z_at_300_k_w_per_m_k": [0.738, 0.841, 0.902], "by_temperature_w_per_m_k": {"100 K": 0.388, "150 K": 0.546, "200 K": 0.668, "250 K": 0.76, "300 K": 0.827, "400 K": 0.914, "500 K": 0.963, "600 K": 0.993}}, "dielectric_response": {"method": "Perturbation theory in r²SCAN+rVV10 by our DFT code, on a shifted 2×2×2 mesh, with the ions' part from the harmonic modes at Γ. One soft mode can dominate that part in a cell.", "known_error": "These weren't themselves checked against measurements. In 356 oxide cells both constants were a median 2% above those of a method in VASP, whose static constant erred by about 25% against measured oxides. That one was 1.6 to 1.8 times too high for five of nine films with much La or Zr, and only 0.4 to 0.6 of the four highest measured constants, those of Nb₂O₅, SrTa₂O₆, LaLuO₃ and a bismuth borate.", "electronic_dielectric_constant": 4.68, "static_dielectric_constant": 21.4, "mean_born_charges_e": {"Hf": 5.2, "Nb": 5.84, "O": -2.49, "Ti": 4.8}}, "notes_on_the_results": {"remarks": ["1 of the 6 melts showed Bragg peaks at first, and ended amorphous only when cooled again, faster."]}, "run_times": ["r²SCAN+rVV10 relaxation, perturbation theory with a field and Allen–Feldman sums in our DFT code (100 atoms): 720 s on 16 vCPUs (AMD EPYC)."]}